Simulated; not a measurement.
{"formula": "Sc3HfCo8", "space_group": "R3m", "property": "relaxed structure and formation energy", "method": {"name": "r²SCAN", "program": "dft", "known_error": "On magnetic metals in our tests, it missed measured formation enthalpies by 0.08 eV per atom and volumes by 2% on average. Its competing phases and elements may have used any of our builds. Put on one zero, their energies agreed within 0.13 meV per atom in nine of ten, but about one magnetic run in fifty ended in another state."}, "notes": ["A learned potential took the relaxation's first steps, and DFT finished it. No distortion of lower symmetry was looked for, except any that an order of spins or orbitals brings, so the crystal may be unstable against one.", "The values with spin–orbit coupling rest on a further run, with no atom moved and the spins started along c. All the others leave it out.", "The hull is built from a list of measured and predicted phases of these elements, in the same method. Most of those were relaxed by a learned potential and then loosely by DFT, which in a few left the potential's cell as it was.", "In our tests the cohesive energies of 22 transition metals missed by 0.4 eV per atom on average, and a compound carries its elements' errors in proportion.", "The states at the Fermi level are averaged over about 0.1 eV.", "A label such as Sc1 counts that element's sites, in the structure's order.", "The formation energy is relative to hcp Sc (ferromagnetic in r²SCAN, unlike the real metal; the moments lower that metal by about 40 meV per Sc atom), hcp Hf and ferromagnetic fcc Co (lower in r²SCAN than its usual form).", "Our list of phases has no other structure of this formula, so none was compared.", "r²SCAN puts the magnetic metals Cr, Fe and Co too low in energy beside many of their compounds, so one that has been made can seem unstable, most of all where that element is among its competing phases. In our tests, the formation energies of CoSb, Co₂P, Zr₂Co, HfCo₂, FeGe, FeSi and Cr₃Si lay about 0.1 to 0.2 eV per atom above measured ones, but those of Pt's alloys with Cr or Fe (CrPt₃, FePt, FePt₃ and Fe₃Pt) lay about as far below.", "r²SCAN can give a metal moments that are too large, or that the real one lacks, and can choose the wrong order."], "structure": {"cell": {"a": 4.871, "c": 23.853}, "sites": [["Sc", "3a", 0, 0, 0], ["Sc", "3a", 0, 0, 0.1244], ["Sc", "3a", 0, 0, 0.4977], ["Hf", "3a", 0, 0, 0.6233], ["Co", "3a", 0, 0, 0.3114], ["Co", "3a", 0, 0, 0.8113], ["Co", "9b", 0.1663, 0.8337, 0.8953], ["Co", "9b", 0.1672, 0.8328, 0.3941]], "relaxed_in": "r²SCAN", "before_relaxation": {"source": "a calculated one from the Alexandria database", "space_group": "R3m", "cell": {"a": 4.869, "c": 23.837}, "sites": [["Sc", "3a", 0, 0, 0], ["Sc", "3a", 0, 0, 0.1243], ["Sc", "3a", 0, 0, 0.4974], ["Hf", "3a", 0, 0, 0.6231], ["Co", "3a", 0, 0, 0.3112], ["Co", "3a", 0, 0, 0.8111], ["Co", "9b", 0.1659, 0.8341, 0.8951], ["Co", "9b", 0.1674, 0.8326, 0.3939]]}}, "values": {"formation_energy_eV_per_atom": -0.272, "energy_above_hull_meV_per_atom": 9, "cohesive_energy_eV_per_atom": 4.96, "band_gap_eV": 0.0, "states_at_fermi_level_per_eV_per_atom": 0.96, "unenhanced_sommerfeld_coefficient_mJ_per_K2_per_mol_of_atoms": 2.27, "density_g_per_cm3": 7.98, "volume_Å3_per_atom": 13.61, "magnetic_order": "ferromagnetic", "kind_of_order_is_decided_in_this_method": true, "net_moment_μB_per_formula_unit": 8.21, "formation_energy_with_spin_orbit_eV_per_atom": -0.274, "band_gap_with_spin_orbit_eV": 0.0, "states_at_fermi_level_with_spin_orbit_per_eV_per_atom": 0.96, "dimensions_of_bonding": 3, "is_polar": true, "nearest_neighbours_Å": {"Co–Co": 2.43, "Sc–Co": 2.83, "Hf–Co": 2.84}, "neighbours": {"Sc1": "12 Co (6 at 2.83 and 6 at 2.86 Å), 1 Sc at 2.97 Å and 3 Hf at 3.00 Å", "Sc2": "12 Co (3 at 2.85, 3 at 2.86 and 6 at 2.87 Å) and 4 Sc at 2.97 Å", "Sc3": "12 Co (6 at 2.85 and 6 at 2.88 Å), 3 Sc at 2.97 Å and 1 Hf at 2.99 Å", "Hf": "12 Co (6 at 2.84, 3 at 2.85 and 3 at 2.86 Å) and 4 Sc (1 at 2.99 and 3 at 3.00 Å)", "Co1": "6 Co at 2.43 Å, 3 Hf at 2.86 Å and 3 Sc at 2.86 Å [icosahedron]", "Co2": "6 Co (3 at 2.44 and 3 at 2.45 Å) and 6 Sc at 2.85 Å [icosahedron]", "Co3": "6 Co (3 at 2.43, 2 at 2.44 and 1 at 2.45 Å), 2 Hf at 2.84 Å and 4 Sc (2 at 2.86 and 2 at 2.88 Å) [icosahedron]", "Co4": "6 Co (3 at 2.43 and 3 at 2.44 Å), 5 Sc (2 at 2.83, 1 at 2.85 and 2 at 2.87 Å) and 1 Hf at 2.85 Å [icosahedron]"}, "lowest_mixture_of_other_formulas": [{"formula": "ScCo2", "space_group": "Fd-3m", "share_of_atoms": 0.72, "formation_energy_eV_per_atom": -0.275, "structure_is_from": "the Materials Project"}, {"formula": "Hf6Co23", "space_group": "Fm-3m", "share_of_atoms": 0.159, "formation_energy_eV_per_atom": -0.211, "structure_is_from": "the Materials Project"}, {"formula": "ScHf5Co6", "space_group": "Immm", "share_of_atoms": 0.121, "formation_energy_eV_per_atom": -0.409, "structure_is_by_analogy": true}], "energy_above_that_mixture_meV_per_atom": 9}, "notes_on_the_results": {"notes": ["The relaxed crystal is itself among the listed phases, one from Alexandria."]}, "run_times": {"relaxation_and_ground_state": ["The learned potential PET-OMat, first guess at the structure, which DFT may not use (12 atoms): 12 s on 4 vCPUs (AMD EPYC).", "r²SCAN single point, 3 runs (12 atoms, spin-polarised): from 52 s (64 k-points) to 2.2 min (196 k-points, light settings) on 4 vCPUs (AMD EPYC), summing to 4.3 min.", "r²SCAN single point, 3 runs (12 atoms, 196 k-points, spin-polarised, light settings): 1.9 to 4.8 min each on 16 vCPUs (AMD EPYC), summing to 11 min.", "r²SCAN relaxation, 6 runs (spin-polarised): from 23 s (12 atoms, 256 k-points, 5 steps) to 65 s (12 atoms, 256 k-points, 10 steps) on 16 vCPUs (AMD EPYC), summing to 3.9 min.", "r²SCAN single point, 7 runs (12 atoms, 196 k-points, light settings): from 16 s to 40 s (spin-polarised) on 4 vCPUs (AMD EPYC), summing to 3.8 min.", "r²SCAN single point, 15 runs (spin-polarised): from 19 s (12 atoms, 500 k-points) to 60 s (24 atoms, 392 k-points) on 16 vCPUs (AMD EPYC), summing to 7.0 min.", "r²SCAN single point with band energies (12 atoms, 784 k-points, bands at 154 k-points, spin-polarised): 55 s on 16 vCPUs (AMD EPYC).", "r²SCAN single point with density of states (12 atoms, 108 k-points, 864-point k-mesh for the density of states, spin-polarised): 19 s on 16 vCPUs (AMD EPYC).", "r²SCAN+SOC single point with density of states (12 atoms, 108 k-points, 864-point k-mesh for the density of states): 30 s on 16 vCPUs (AMD EPYC).", "Together these used 6.8 vCPU-hours."]}}